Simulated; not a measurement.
{"formula": "CsI", "space_group": "Pm-3m", "property": "the optical frequencies, with the atoms that move in each", "method": {"name": "lattice dynamics at Γ, starting from the crystal as relaxed in r²SCANh", "program": "our DFT code", "run_in": "r²SCANh", "as_run": ["Our DFT code calculated the vibrations at Γ by perturbation theory in r²SCANh, for the relaxed crystal."], "in_general": "The harmonic frequencies at the zone centre of the primitive cell are calculated in the ground state's own method and magnetic order, for a metal or an insulator. They leave out the longitudinal shift, anharmonicity and the rest of the zone, so they can't show that a crystal is stable. Against 15 or more crystals' measurements, r²SCAN's and HSE06's highest frequency was typically 2 or 3% off, more if soft. Our DFT code gives the force constants, or VASP the forces on displaced atoms, from which our own scripts take them. The scripts impose the crystal's symmetry and the acoustic sum rule, and find the modes."}, "notes": ["Our DFT code calculated the vibrations at Γ by perturbation theory in r²SCANh, for the relaxed crystal."], "values": {"lowest_optical_vibration_at_Γ_in_cm⁻¹": 56, "highest_vibration_at_Γ_without_the_longitudinal_shift_in_cm⁻¹": 56}, "structure": {"cell": {"a": 4.617}, "sites": [["Cs", "1a", 0, 0, 0], ["I", "1b", 0.5, 0.5, 0.5]], "relaxed_in": "r²SCANh", "starting_structure": "a measured one from the Crystallography Open Database"}, "notes_on_the_results": {"notes": ["Optical vibrations at Γ in cm⁻¹: 56 (×3). Its kinetic energy is 51% I and 49% Cs. In a polar crystal these are the transverse frequencies.", "Each element's frequency in cm⁻¹, if one of its atoms moved in every primitive cell, all in step, with the other atoms held, as a root mean square over sites and directions: Cs 39 and I 40. The root mean square of all the frequencies at Γ, with the three acoustic ones as zero, is 40 cm⁻¹."]}, "run_times": {"this_calculation": ["Our DFT code, r²SCANh DFPT Γ-point phonons with their ground state (2 atoms, 5×5×5 k-mesh): 59 s on 16 vCPUs (Intel Xeon)."]}}